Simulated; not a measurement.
{"formula": "Nb3MnFe8", "space_group": "R3m", "property": "magnetic ground state among collinear orders", "method": {"name": "r²SCAN", "program": "dft", "known_error": "On metals of V to Ni other than oxides and halides in our tests, it told rightly whether a magnet has a net moment or is an antiferromagnet in 82 of 96, made strong magnets' net moments 14% too large on average, and gave moments to 13 of 22 that have no magnetic order. Its competing phases and elements may have used any of our builds. Put on one zero, their energies agreed within 0.13 meV per atom in nine of ten, but about one magnetic run in fifty ended in another state."}, "notes": ["The moments are spins alone, and a site's is that within a sphere whose radius is about 0.4 of its atom's shortest bond.", "A label such as Nb1 counts that element's sites, in the structure's order.", "The polarisation is averaged over about 0.1 eV.", "Moments that are too large can reverse the polarisation's sign, as they do in iron.", "r²SCAN puts the magnetic metals Cr, Fe and Co too low in energy beside many of their compounds, so one that has been made can seem unstable, most of all where that element is among its competing phases.", "In our tests r²SCAN made most magnetic metals' net moments too large, a few by over half. A weak moment can be several times too large, and even a large one may not be real."], "caution": "Some of these results are doubtful; see the notes after them.", "structure": {"cell": {"a": 4.84, "c": 23.775}, "sites": [["Nb", "3a", 0, 0, 0], ["Nb", "3a", 0, 0, 0.1272], ["Nb", "3a", 0, 0, 0.5062], ["Mn", "3a", 0, 0, 0.628], ["Fe", "3a", 0, 0, 0.3151], ["Fe", "3a", 0, 0, 0.8151], ["Fe", "9b", 0.1669, 0.8331, 0.3982], ["Fe", "9b", 0.1671, 0.8329, 0.899]], "relaxed_in": "r²SCAN", "starting_structure": "a calculated one from the Alexandria database"}, "values": {"magnetic_order": "ferrimagnetic", "kind_of_order_is_decided_in_this_method": true, "net_moment_μB_per_formula_unit": 20.17, "magnetisation_T": 1.46, "site_moments_μB": {"Nb1": -0.82, "Nb2": -0.4, "Nb3": -0.55, "Mn": 3.68, "Fe1": 2.48, "Fe2": 2.53, "Fe3": 2.48, "Fe4": 2.5}, "spin_polarisation_at_fermi_level_percent": 30, "list_of_orders": [{"order": "parallel spins on Mn, Fe1, Fe2, Fe3 and Fe4 with Nb1 and Nb3 opposed", "energy_meV_per_magnetic_atom": 0}, {"order": "spins opposed in none of the Fe1–Fe4 pairs at 2.41 Å, none of the Fe1–Fe3 pairs at 2.42 Å, all of the Fe2–Fe3 pairs at 2.43 Å, none of the Fe2–Fe4 pairs at 2.44 Å and none of the Fe3–Mn pairs at 2.83 Å", "energy_meV_per_magnetic_atom": 20}, {"order": "spins opposed in none of the Fe1–Fe4 pairs at 2.41 Å, none of the Fe1–Fe3 pairs at 2.42 Å, none of the Fe2–Fe3 pairs at 2.43 Å, all of the Fe2–Fe4 pairs at 2.44 Å and none of the Fe3–Mn pairs at 2.83 Å", "energy_meV_per_magnetic_atom": 28}, {"order": "spins opposed in all of the Fe1–Fe4 pairs at 2.41 Å, none of the Fe1–Fe3 pairs at 2.42 Å, none of the Fe2–Fe3 pairs at 2.43 Å, none of the Fe2–Fe4 pairs at 2.44 Å and all of the Fe3–Mn pairs at 2.83 Å", "energy_meV_per_magnetic_atom": 83}, {"order": "Fe opposed to Mn (spins opposed in none of the Fe1–Fe4 pairs at 2.41 Å, none of the Fe1–Fe3 pairs at 2.42 Å, none of the Fe2–Fe3 pairs at 2.43 Å, none of the Fe2–Fe4 pairs at 2.44 Å and all of the Fe3–Mn pairs at 2.83 Å)", "energy_meV_per_magnetic_atom": 112}]}, "ground_state": {"method": "r²SCAN", "program": "dft", "energy_above_hull_meV_per_atom": 4}, "notes_on_the_results": {"notes": ["By their coarse meshes of k-points, the list's energies can be several meV off.", "This is the lowest state found from 35 collinear starts. The list's distances and energies, per Mn or Fe atom, are from rougher runs with fewer k-points, on the structure relaxed from parallel spins. With the two compared states relaxed and with the full k-points, the best other state whose large spins aren't parallel lies 17.6 meV per Mn or Fe atom higher. The list leaves out further states, from +68 up."]}}